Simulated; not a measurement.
{"formula": "Sr2CrNpO6", "space_group": "I4/m", "property": "band gap", "method": {"name": "HSE06, without phonons or spin–orbit coupling", "program": "dft", "known_error": "We have no test on such magnets, and in our tests on four magnetic dioxides of actinides HSE06 missed the measured gap by 0.3 eV on average."}, "notes": ["Whether the gap is direct is judged in the zone of the magnetic cell, which is twice as large as the crystal's primitive cell and folds its bands.", "Excitations within a partly filled d shell can absorb light far below this gap.", "Spin–orbit coupling, which is left out, splits a partly filled f shell, and may change this gap markedly.", "The remaining notes are on the crystal's structure and ground state.", "A partly filled 5f shell has several states in r²SCAN, and a calculation can end in one that is up to 0.1 eV per atom above the lowest, with another gap and another ranking of the magnetic orders.", "The ground state's moments on neptunium are the spins alone, without the orbital moments that spin–orbit coupling brings. The real moments on neptunium, and their order, may be quite different, or they may vanish.", "r²SCAN puts the filled 5f levels of neptunium too high and the empty ones too low, so the real gap may be much wider than r²SCAN's, as it was by 1.5 to 2 eV in our tests of three dioxides.", "r²SCAN+U can choose the wrong magnetic order, or give one to a crystal that really has none."], "caution": "The crystal's structure or ground state is in some doubt; see the notes after the results.", "values": {"band_gap_eV": 3.09, "gap_type": "indirect", "least_direct_gap_eV": 3.13, "band_gap_with_spin_orbit_eV": null, "sizes_of_the_largest_moments_within_atomic_spheres_μB": {"Cr": 2.44, "Np": 1.78}}, "structure": {"cell": {"a": 5.674, "c": 8.324}, "sites": [["Sr", "4d", 0, 0.5, 0.25], ["Cr", "2a", 0, 0, 0], ["Np", "2b", 0, 0, 0.5], ["O", "4e", 0, 0, 0.2389], ["O", "8h", 0.1917, 0.2951, 0]], "relaxed_in": "r²SCAN+U (U = 1 eV on Cr)", "starting_structure": "a calculated one, made by putting other elements into a structure from the Materials Project or the Crystallography Open Database and relaxing it with the learned potential PET-OMat"}, "ground_state": {"method": "r²SCAN+U", "program": "dft", "energy_above_hull_meV_per_atom": 11, "band_gap_eV": 1.03, "band_gap_with_spin_orbit_eV": 0.86, "magnetic_order": "antiferromagnetic"}, "notes_on_the_results": {"notes": ["HSE06 with spin–orbit coupling isn't set up here for magnets. The change that the coupling makes in r²SCAN+U would leave a gap of 2.92 eV, but what it does to this partly filled shell there needn't hold in HSE06.", "The remaining notes are on the crystal's structure and ground state.", "In its magnetic order, a distortion strains the crystal by up to 0.2%, which is averaged out in the structure that is given.", "A run with spin–orbit coupling can settle in several states, so it was started both afresh and from the saved density of a run without the coupling. The start from the density gives the values with the coupling, since it ended 152 meV per Np atom below the fresh start, which had a gap of 0.34 eV. These starts can't rule out a still lower state. Each run that read the density was on the DFT code, and its time includes a repeat of the run that saved it."]}, "run_times": {"this_property": ["HSE06 single point with band energies, 2 runs (20 atoms, 30 k-points, bands at 5 k-points, spin-polarised): 7.8 to 11 min each on 16 vCPUs (Intel Xeon).", "PBEsol+U single point, 2 runs (20 atoms, 8 k-points, spin-polarised): 14 to 21 s each on 4 vCPUs.", "PBEsol+U search for the lowest filling of the orbitals (20 atoms, 8 k-points, spin-polarised, light settings): 90 s on 4 vCPUs (Intel Xeon).", "Together these used 5.0 vCPU-hours."]}}